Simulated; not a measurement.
{"formula": "Sr2InAl7", "space_group": "P-4m2", "property": "electric field gradients and quadrupole couplings", "method": {"name": "r²SCAN", "program": "dft", "known_error": "In our tests on 74 crystals, 83 quadrupole couplings of various elements lay typically 10% from the measured ones, and within 25% four times in five, though small ones can be far off."}, "notes": ["The gradients are for atoms at rest. Vzz is the tensor's principal value of largest size. A coupling is the size of eQVzz/h, for the isotope's tabulated quadrupole moment Q (Stone, IAEA, INDC(NDS)-0833, 2021). A site's number counts its element's sites in the structure's order.", "Spin–orbit coupling is left out, which can move the gradients at and beside In. In our tests it moved some heavy elements' by next to nothing, and Bi's in Bi₂Se₃ by over half."], "caution": "Some of these results are doubtful; see the notes after them.", "structure": {"cell": {"a": 4.525, "c": 11.252}, "sites": [["Sr", "2g", 0, 0.5, 0.2551], ["In", "1a", 0, 0, 0], ["Al", "1b", 0.5, 0.5, 0], ["Al", "1c", 0.5, 0.5, 0.5], ["Al", "1d", 0, 0, 0.5], ["Al", "2g", 0, 0.5, 0.6298], ["Al", "2g", 0, 0.5, 0.8607]], "relaxed_in": "r²SCAN", "starting_structure": "a calculated one from the Alexandria database"}, "values": {"sites": {"Sr": {"Vzz_1e21_V_per_m2": 1.73, "asymmetry": 0.2, "isotope": "87Sr", "quadrupole_coupling_size_MHz": 12.8, "highest_NQR_line_MHz": 2.12}, "In": {"Vzz_1e21_V_per_m2": -8.61, "asymmetry": 0.0, "isotope": "115In", "quadrupole_coupling_size_MHz": 161, "highest_NQR_line_MHz": 26.8}, "Al1": {"Vzz_1e21_V_per_m2": -2.05, "asymmetry": 0.0, "Vzz_axis": "along c", "isotope": "27Al", "quadrupole_coupling_size_MHz": 7.28, "highest_NQR_line_MHz": 2.18}, "Al2": {"Vzz_1e21_V_per_m2": -1.91, "asymmetry": 0.0, "Vzz_axis": "along c", "isotope": "27Al", "quadrupole_coupling_size_MHz": 6.76, "highest_NQR_line_MHz": 2.03}, "Al3": {"Vzz_1e21_V_per_m2": -1.89, "asymmetry": 0.0, "Vzz_axis": "along c", "isotope": "27Al", "quadrupole_coupling_size_MHz": 6.7, "highest_NQR_line_MHz": 2.01}, "Al4": {"Vzz_1e21_V_per_m2": -0.62, "asymmetry": 0.06, "Vzz_axis": "along c (towards a neighbouring Al)", "isotope": "27Al", "quadrupole_coupling_size_MHz": 2.18, "highest_NQR_line_MHz": 0.655}, "Al5": {"Vzz_1e21_V_per_m2": -1.04, "asymmetry": 0.5, "Vzz_axis": "along c (towards a neighbouring Al)", "isotope": "27Al", "quadrupole_coupling_size_MHz": 3.68, "highest_NQR_line_MHz": 1.06}}}, "ground_state": {"method": "r²SCAN", "program": "dft", "energy_above_hull_meV_per_atom": 24, "magnetic_order": "none"}, "notes_on_the_results": {"notes": ["By Löwdin's projections, Al1's p orbital along the axis of Vzz holds 0.79 electrons, and the two across it 0.62 each on average; Al2's p orbital along the axis of Vzz holds 0.80 electrons, and the two across it 0.64 each on average; Al3's p orbital along the axis of Vzz holds 0.80 electrons, and the two across it 0.64 each on average. These counts move charge from anions to cations, so they compare only between sites with like neighbours, and to about 0.03 electron. In our tests an imbalance of under 0.2 electron followed the gradient poorly.", "At Sr and In, a coarser mesh of k-points may change the gradient by up to a quarter, or by 0.04 × 10²¹ V/m² where it is small."]}, "run_times": {"this_property": ["r²SCAN single point with electric field gradients (10 atoms, 1,620 k-points): 12 s on 16 vCPUs (AMD EPYC).", "r²SCAN single point with electric field gradients (10 atoms, 784 k-points): 24 s on 4 vCPUs (AMD EPYC).", "r²SCAN single point (10 atoms, 384 k-points): 16 s on 4 vCPUs (AMD EPYC).", "Together these used 5.9 vCPU-minutes."]}}